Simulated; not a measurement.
{"formula": "Ba2Mg4AgSn3", "space_group": "P-4m2", "property": "electric field gradients and quadrupole couplings", "method": {"name": "r²SCAN", "program": "dft", "known_error": "In our tests on 74 crystals, 83 quadrupole couplings of various elements lay typically 10% from the measured ones, and within 25% four times in five, though small ones can be far off."}, "notes": ["The gradients are for atoms at rest. Vzz is the tensor's principal value of largest size. A coupling is the size of eQVzz/h, for the isotope's tabulated quadrupole moment Q (Stone, IAEA, INDC(NDS)-0833, 2021). A site's number counts its element's sites in the structure's order.", "Spin–orbit coupling is left out, which can move the gradients at and beside Sn. In our tests it moved some heavy elements' by next to nothing, and Bi's in Bi₂Se₃ by over half."], "caution": "Some of these results are doubtful; see the notes after them.", "values": {"sites": {"Ba": {"Vzz_1e21_V_per_m2": 3.53, "asymmetry": 0.58, "isotope": "137Ba", "quadrupole_coupling_size_MHz": 20.1, "highest_NQR_line_MHz": 10.6}, "Mg1": {"Vzz_1e21_V_per_m2": -0.2, "asymmetry": 0.0, "Vzz_axis": "along c", "isotope": "25Mg", "quadrupole_coupling_size_MHz": 0.952, "highest_NQR_line_MHz": 0.286}, "Mg2": {"Vzz_1e21_V_per_m2": -0.09, "asymmetry": 0.0, "Vzz_axis": "along c", "isotope": "25Mg", "quadrupole_coupling_size_MHz": 0.409, "highest_NQR_line_MHz": 0.123}, "Mg3": {"Vzz_1e21_V_per_m2": 1.18, "asymmetry": 0.13, "Vzz_axis": "at right angles to c", "isotope": "25Mg", "quadrupole_coupling_size_MHz": 5.66, "highest_NQR_line_MHz": 1.69}, "Ag": {"Vzz_1e21_V_per_m2": 8.76, "asymmetry": 0.0}, "Sn1": {"Vzz_1e21_V_per_m2": -18.0, "asymmetry": 0.0}, "Sn2": {"Vzz_1e21_V_per_m2": 3.12, "asymmetry": 0.83}}}, "structure": {"cell": {"a": 4.929, "c": 11.8}, "sites": [["Ba", "2g", 0, 0.5, 0.2549], ["Mg", "1a", 0, 0, 0], ["Mg", "1b", 0.5, 0.5, 0], ["Mg", "2g", 0, 0.5, 0.6198], ["Ag", "1c", 0.5, 0.5, 0.5], ["Sn", "1d", 0, 0, 0.5], ["Sn", "2g", 0, 0.5, 0.8609]], "relaxed_in": "r²SCAN", "starting_structure": "a calculated one from the Alexandria database"}, "ground_state": {"method": "r²SCAN", "program": "dft", "energy_above_hull_meV_per_atom": 52, "magnetic_order": "none"}, "notes_on_the_results": {"notes": ["At Ba, Ag, Sn1 and Sn2, a coarser mesh of k-points may change the gradient by up to a quarter, or by 0.04 × 10²¹ V/m² where it is small.", "Where the asymmetry is near 1, Vzz's sign and axis say little."]}, "run_times": {"this_property": ["r²SCAN single point with electric field gradients, 2 runs (10 atoms): 16 s (648 k-points) and 23 s (1,440 k-points) on 16 vCPUs (AMD EPYC)."]}}